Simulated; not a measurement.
{"formula": "Ba3ScBi3", "space_group": "P2_1/c", "property": "effective masses", "method": {"name": "r²SCAN+rVV10 without spin–orbit coupling or phonons, as the bare bands' conductivity masses, averaged over each edge's carriers at 300 K", "program": "The DFT code and BoltzTraP2 26.3.1", "known_error": "Without spin–orbit coupling, masses in compounds of Tl, Pb, Bi, Po or At can be far off, and in our tests on two lead chalcogenides were about four times the measured ones or more."}, "notes": ["A carrier's mass is the harmonic mean over directions.", "The distance to the next band is the least at one k-point, among the states within 0.1 eV of the edge.", "Spin–orbit coupling on its heavy atoms can change the masses markedly.", "Coordinates of k are in the reciprocal axes of the conventional cell.", "The remaining notes are on the crystal's structure and ground state.", "Without spin–orbit coupling, the gap in r²SCAN+rVV10 of a compound of Pb, Bi or Po can be far wider than the real one, as it is in PbTe and Bi₂Te₃.", "With spin–orbit coupling a gap in r²SCAN+rVV10 is usually too narrow, so it needn't be nearer the real one than the gap without."], "caution": "Some of these results are doubtful; see the notes after them.", "values": {"electron_mass_mₑ": 2.0, "electron_masses_by_direction_mₑ": {"at 26° from [101]": 1.7, "along b": 1.8, "at 6° from [10−1]": 2.5}, "electron_density_of_states_mass_mₑ": 3.9, "effective_density_of_conduction_states_at_300_K_per_cm3": 1.9e+20, "conduction_bottom_at": "near k = (0.2, 0.42, −0.02)", "distance_to_the_next_conduction_band_eV": 0.0, "hole_mass_mₑ": 1.4, "hole_masses_by_direction_mₑ": {"along b": 0.95, "at 9° from [101]": 1.1, "at 20° from a": 4.0}, "hole_density_of_states_mass_mₑ": 2.2, "effective_density_of_valence_states_at_300_K_per_cm3": 8.1e+19, "valence_top_at": "near k = (0, 0.37, 0)", "distance_to_the_next_valence_band_eV": 0.0}, "structure": {"cell": {"a": 9.885, "b": 8.745, "c": 13.877, "beta": 99.38}, "sites": [["Ba", "4e", 0.0954, 0.2365, 0.0834], ["Ba", "4e", 0.2171, 0.7378, 0.2239], ["Ba", "4e", 0.4024, 0.1798, 0.8819], ["Sc", "4e", 0.3231, 0.5803, 0.9624], ["Bi", "4e", 0.1034, 0.0746, 0.3406], ["Bi", "4e", 0.2458, 0.6091, 0.4938], ["Bi", "4e", 0.4373, 0.0807, 0.6401]], "relaxed_in": "r²SCAN+rVV10", "starting_structure": "a guess, made by putting other elements into another crystal's structure, and relaxing or resizing it with learned potentials"}, "ground_state": {"method": "r²SCAN+rVV10", "program": "dft", "energy_above_hull_meV_per_atom": 0, "magnetic_order": "none"}, "notes_on_the_results": {"notes": ["HSE06 puts the conduction bottom at Γ, so the electrons' masses may differ from these.", "The remaining notes are on the crystal's structure and ground state.", "The ground state's band edges weren't searched for again with spin–orbit coupling, so its gap with that may be too wide."]}, "run_times": {"this_property": ["r²SCAN+rVV10 single point with band energies, 7 runs (28 atoms, 8 k-points): from 10 s (bands at 2 k-points) to 2.6 min (bands at 320 k-points) on 16 vCPUs (AMD EPYC), summing to 10 min.", "BoltzTraP2, band interpolation and Boltzmann transport (28 atoms, 18 bands, 626 irreducible k-points): 13 s on 4 vCPUs (AMD EPYC).", "Together these used 2.8 vCPU-hours."]}}